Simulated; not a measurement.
{"formula": "ScGe2", "space_group": "Cmcm", "property": "plasma frequency and Fermi velocity", "method": {"name": "r²SCAN", "program": "The DFT code and BoltzTraP2 26.3.1", "known_error": "In our tests on 28 metals, its plasma frequencies missed the measured ones by 13% in the median and were mostly too high, most of all in the magnets Fe and FeSn, at 1.7 and 2.6 times the measured."}, "notes": ["BoltzTraP2 interpolated the bands from 290 irreducible k-points. The sums over the Fermi surface are at 300 K, without spin–orbit coupling. The plasma frequency is Drude's, unscreened. All electrons are taken to have one mean free path λ, which isn't calculated. Correlations that make electrons heavier are left out."], "structure": {"cell": {"a": 3.862, "b": 15.096, "c": 3.786}, "sites": [["Sc", "4c", 0, 0.103, 0.25], ["Ge", "4c", 0, 0.4444, 0.25], ["Ge", "4c", 0, 0.7482, 0.25]], "relaxed_in": "r²SCAN", "starting_structure": "a calculated one from the Materials Project"}, "values": {"plasma_frequency_eV": 5.55, "rms_fermi_velocity_1e5_m_per_s": 7.71, "resistivity_times_mean_free_path_1e-16_ohm_m2": 13.1, "lowest_plasma_frequency_eV": 4.2, "highest_plasma_frequency_eV": 6.62, "resistivity_times_mean_free_path_along_best_axis_1e-16_ohm_m2": 9.65, "resistivity_times_mean_free_path_along_worst_axis_1e-16_ohm_m2": 20.0}, "ground_state": {"method": "r²SCAN", "program": "dft", "energy_above_hull_meV_per_atom": 21, "magnetic_order": "none"}, "notes_on_the_results": {"notes": ["The plasma frequency is 6.62 eV along c, 5.55 along a and 4.20 along b, with a root mean square of 5.55.", "The resistivity times λ is 9.65 × 10⁻¹⁶ Ω m² along c, 13.3 along a and 20.0 along b, with a harmonic mean of 13.1.", "The remaining notes are on the crystal's structure and ground state.", "An estimate puts this formula's other structure higher. It rests on a stored DFT result in the DFT code's r²SCAN."]}, "run_times": {"this_property": ["r²SCAN single point with band energies (6 atoms, 384 k-points, bands at 128 k-points): 10 s on 4 vCPUs (AMD EPYC).", "r²SCAN single point with band energies, 2 runs (6 atoms, 384 k-points): 7 s (bands at 290 k-points) and 9 s (bands at 320 k-points) on 16 vCPUs (Intel Xeon).", "BoltzTraP2, band interpolation and Boltzmann transport, 2 runs (6 atoms, 4 bands): 6 s (128 irreducible k-points) and 9 s (290 irreducible k-points) on 4 vCPUs (AMD EPYC).", "Together these used 5.9 vCPU-minutes."]}}